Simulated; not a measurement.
{"formula": "K2FeF5", "space_group": "Pnma", "property": "refractive index and optical absorption", "method": {"name": "r²SCAN+U by independent particles, moved to HSE06's gap, without excitons, local fields, phonons or spin–orbit coupling", "program": "dft", "known_error": "We have no test on magnets, and in our tests on 54 other crystals with direct gaps over 1.2 eV, it missed the refractive index measured below the gap by 3% on average."}, "notes": ["In a magnet one shift for all transitions is crude, and those within an ion's own shell, which colour many such crystals, are missing.", "The onsets share the error of HSE06's gap. In our tests on 44 magnetic insulators of 3d metals, HSE06 missed the measured gap, mostly an edge of absorption, by 0.7 eV on average, and was usually too wide.", "Coordinates of k are in the reciprocal axes of the conventional cell.", "The remaining notes are on the crystal's structure and ground state.", "In our tests on five chlorides and bromides, the gap in r²SCAN with a U was up to 1.5 eV too narrow. We have tested no fluoride, whose gap may be several eV too narrow.", "r²SCAN+U can choose the wrong magnetic order, or give one to a crystal that really has none."], "values": {"refractive_index_at_long_wavelengths": 1.48, "electronic_permittivity": 2.19, "refractive_index_at_589_nm": 1.49, "birefringence_at_long_wavelengths": 0.005, "birefringence_at_589_nm": 0.005, "abbe_number": 53, "onset_of_direct_absorption_at_1_per_μm_eV": 5.27, "onset_above_band_gap_eV": 0.04, "onset_of_direct_absorption_at_10_per_μm_eV": 6.29, "direct_absorption_at_589_nm_per_μm": 0, "efficiency_of_an_ideal_solar_cell_0.5_μm_thick_by_direct_absorption_percent": 0.0}, "structure": {"cell": {"a": 7.326, "b": 5.662, "c": 11.519}, "sites": [["K", "4c", 0.0171, 0.25, 0.223], ["K", "4c", 0.3417, 0.25, 0.9152], ["Fe", "4c", 0.3279, 0.25, 0.5632], ["F", "4a", 0, 0, 0], ["F", "4c", 0.2197, 0.25, 0.4098], ["F", "4c", 0.4761, 0.25, 0.6981], ["F", "8d", 0.1743, 0.0031, 0.6151]], "relaxed_in": "r²SCAN+U (U = 2.5 eV on Fe)", "starting_structure": "a measured one from the Crystallography Open Database"}, "ground_state": {"method": "r²SCAN+U", "program": "dft", "energy_above_hull_meV_per_atom": 0, "magnetic_order": "antiferromagnetic"}, "notes_on_the_results": {"notes": ["Every transition is moved up by 1.34 eV, which makes the least direct gap 5.27 eV, as in HSE06. The band gap in HSE06 is 5.22 eV, and without phonons nothing is absorbed between the two.", "The transition across r²SCAN+U's least direct gap, at a point near k = (0.5, 0.22, 0.01), is forbidden or nearly so: its Kane energy 2|p|²/m is under 0.01 eV. No transition at that point up to 3.0 eV higher has a mean Kane energy of 1 eV.", "The polarisations' onsets lie close together: their spread, from where one reaches 1 per μm to where all do, is 0.01 eV.", "Up to 12 eV, the mean ε₂, smoothed by 0.1 eV, has peaks of 2.2 at 6.6 eV, 1.0 at 7.6 eV and 1.7 at 8.9 eV."]}, "run_times": {"this_property": ["HSE06 single point with band energies (32 atoms, 18 k-points, bands at 9 k-points, spin-polarised): 2.2 min on 16 vCPUs (AMD EPYC).", "r²SCAN+U single point with independent-particle optics (32 atoms, 80 k-points, 40-point k-mesh for the optics, 258 bands, k·p interpolation between the k-points, spin-polarised): 1.9 min on 16 vCPUs (AMD EPYC).", "r²SCAN+U single point with independent-particle optics (32 atoms, 80 k-points, 1 k-point for the optics, 77 empty bands, spin-polarised): 2.0 min on 16 vCPUs (AMD EPYC).", "Together these used 98 vCPU-minutes."]}}